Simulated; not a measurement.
{"reaction": "Sn(vinyl)Cl3 → SnCl3 + vinyl", "what": "Loss of vinyl from trichloro(vinyl)tin as a radical, in the gas", "ligands": {"vinyl": "vinyl"}, "about": "Each species is calculated as one uncharged molecule in vacuum, in its lowest form found, whatever its form in a real solid, liquid or vapour. Molecules are chosen to fill series, and some have never been made.", "series": ["Loss of vinyl from M(vinyl)Cl3 as a radical, in the gas", "Loss of X from SnCl3X as a radical, in the gas", "Loss of vinyl from Sn(vinyl)Z3 as a radical, in the gas"], "method": {"program": "The DFT code, in Gaussian basis sets, with all electrons and scalar relativity (X2C).", "structures": "Shapes, conformers and spins were searched with the learned potential OrbMol-v2. The lowest few of each spin were then relaxed in PBE0-D3(BJ), which also gave the harmonic vibrations. That used x2c-TZVPPall on C and H, and the energies' basis on other atoms.", "energies": "Single points on those structures, each with a search for lower electronic states, in x2c-TZVPPall (quadruple zeta from K on) with added diffuse functions, and with no counterpoise correction. Open shells are unrestricted, and so is a singlet where that lowers it. Each species has the spin that is lowest in ωB97M-V, which is the main method. ωB97M(2) is a double hybrid.", "CCSD(T)": "On restricted Hartree–Fock orbitals, in x2c-TZVPPall, plus MP2's change on going to x2c-QZVPPall with added diffuse functions. Hf to Hg instead have cc-pwCVTZ-PP and cc-pwCVQZ-PP, with core potentials. The valence is correlated, with any shells just under it, and the rest is frozen. It isn't extrapolated to a complete basis.", "thermal_terms": "An ideal gas at 1 bar, of rigid rotors with PBE0-D3(BJ)'s unscaled harmonic vibrations. The entropy of modes under about 100 cm⁻¹ is damped by Grimme's formula. Only one conformer counts, so entropies and free energies of floppy molecules are rough. All the methods share these terms, and the spin–orbit shift.", "charges_and_bond_orders": "Intrinsic charges and spin populations come from the DFT code's own form of intrinsic atomic orbitals, and bond orders are Wiberg–Mayer indices in similar orbitals.", "spin_orbit_coupling": "Its shift is that of self-consistent two-component PBE0, in a triple-zeta basis with spin–orbit core potentials on heavy atoms. A light degenerate radical has its first-order lowering instead, and a free F, Cl or Br atom has its hydride's shift plus that lowering (an atom's from the DFT code's built-in PBE atom)."}, "check_against_measurements": "This reaction counts as unchecked, as the check had too few cases like it. On 36 measured main-group bond enthalpies (nearly all to H, halogens or alkyls, and none of them to Ga or In), ωB97M-V is off by a mean of 10 kJ/mol (3.1%), and passes the marks that were set beforehand.", "check_of_the_search": "Of 139 random reactions that were searched again, with 2.5 times the effort and other random starts, 0 of 263 species and 2 of 32 saddles came out over 4 kJ/mol lower. The largest fall in a barrier was 41 kJ/mol (13%). The reaction enthalpies moved by a mean of 0.1 kJ/mol (0.04%). That leaves out 1 whose repeat hadn't ended.", "products_less_reactants": {"enthalpy_at_298_K_kJ_per_mol": {"ωB97M-V": 309.2, "PBE0-D3(BJ)": 296.3, "r²SCAN-D4": 277.3, "ωB97M(2)": 318.2, "CCSD(T)": 314.3}, "agreement": "The 5 values agree on its sign. They span 41 kJ/mol, or 13% of ωB97M-V's.", "its_parts_kJ_per_mol": {"ωB97M-V electronic energy": 322.1, "spin–orbit shift": 0.0, "PBE0-D3(BJ) zero-point energy": -15.3, "heating to 298 K": 2.4}, "PBE0-D3(BJ)_entropy_at_298_K_J_per_mol_K": 173, "ωB97M-V_Gibbs_energy_at_1_bar_kJ_per_mol": {"298 K": 258, "500 K": 221, "700 K": 185}, "D3(BJ)_dispersion's_part_of_PBE0's_value_kJ_per_mol": 10.4}, "the_broken_bond_in_PBE0-D3(BJ)": {"ligand": "vinyl", "distances_Å": {"Sn–C": 2.103}, "bond_order": 0.84, "relaxed_force_constant_N_per_m": 238, "ligand's_intrinsic_charge_e": -0.19, "ligand's_Bader_charge_e": -0.26, "electronic_energy_to_part_the_unrelaxed_fragments_kJ_per_mol": 321, "their_relaxation_afterwards_kJ_per_mol": {"the rest": -1, "the ligand": -12}}, "ceilings_on_the_rate": {"method": "A rough ceiling, as no path was searched: the equilibrium constant, times the rate at which the two products would rejoin if every collision of hard spheres 5 Å across did so, and at most kT/h. A barrier to rejoining, a change of spin or the need to line up makes the real rate lower, perhaps by powers of ten. It's the forward rate alone, in the high-pressure limit, so a small molecule at a reactor's pressure can be far slower, and a surface far faster. The rates aren't checked against measurements, and an error of 10 kJ/mol changes one 8-fold at 300 °C. The methods share their entropies, whose error can be tenfold too, and isn't in the spread.", "200 °C": {"log10_of_the_rate_per_s": {"ωB97M-V": -15.1, "PBE0-D3(BJ)": -13.6, "r²SCAN-D4": -11.5, "ωB97M(2)": -16.1, "CCSD(T)": -15.6}, "spread_across_methods_in_powers_of_ten": 4.5, "in_ωB97M-V": {"set_by": "the products' parting", "ΔH_kJ_per_mol": 308, "log10_of_the_prefactor_of_exp(−ΔH/RT)_per_s": 19.0}}, "300 °C": {"log10_of_the_rate_per_s": {"ωB97M-V": -9.1, "PBE0-D3(BJ)": -7.9, "r²SCAN-D4": -6.2, "ωB97M(2)": -9.9, "CCSD(T)": -9.6}, "spread_across_methods_in_powers_of_ten": 3.7, "in_ωB97M-V": {"set_by": "the products' parting", "ΔH_kJ_per_mol": 307, "log10_of_the_prefactor_of_exp(−ΔH/RT)_per_s": 18.9}}, "400 °C": {"log10_of_the_rate_per_s": {"ωB97M-V": -4.9, "PBE0-D3(BJ)": -3.9, "r²SCAN-D4": -2.5, "ωB97M(2)": -5.6, "CCSD(T)": -5.3}, "spread_across_methods_in_powers_of_ten": 3.2, "in_ωB97M-V": {"set_by": "the products' parting", "ΔH_kJ_per_mol": 306, "log10_of_the_prefactor_of_exp(−ΔH/RT)_per_s": 18.8}}}, "species": [{"species": "Sn(vinyl)Cl3", "name": "trichloro(vinyl)tin", "formula": "C2H3Cl3Sn", "spin": "singlet", "starts_relaxed": {"by the learned potential": 24, "by DFT, until clearly higher": 2}, "in_PBE0-D3(BJ)": {"bonds_to_the_centre": [{"ligand": "vinyl", "count": 1, "distances_Å": {"Sn–C": 2.103}, "bond_order": 0.84, "relaxed_force_constant_N_per_m": 238, "ligand's_intrinsic_charge_e": -0.19}, {"ligand": "Cl", "count": 3, "distances_Å": {"Sn–Cl": 2.309}, "bond_order": 0.83, "relaxed_force_constant_N_per_m": 233, "ligand's_intrinsic_charge_e": -0.36}], "angles_degrees": {"C–Sn–Cl": [109, 113], "Cl–Sn–Cl": [106, 107]}, "centre's_charge_e": {"intrinsic": 1.28, "Bader": 1.94}, "dipole_moment_D": 3.52, "highest_filled_level_eV": -9.07, "orbital_gap_eV": 7.01, "zero_point_energy_kJ_per_mol": 119.7, "entropy_at_298_K_J_per_mol_K": 408, "strongest_harmonic_infrared_bands_[cm⁻¹,km/mol]": [[369, 22], [385, 139], [498, 46], [1026, 40], [1258, 23]], "atoms_Å": "Sn 0.000 0.000 0.000; C 1.066 -1.033 2.605; C -0.050 -0.669 1.993; H 2.035 -1.004 2.117; H 1.053 -1.382 3.634; H -1.014 -0.702 2.489; Cl -0.790 2.154 -0.258; Cl 2.183 -0.034 -0.761; Cl -1.253 -1.307 -1.434"}}, {"species": "SnCl3", "name": "tin trichloride", "formula": "Cl3Sn", "spin": "doublet", "⟨S²⟩_in_ωB97M-V": 0.755, "starts_relaxed": {"by the learned potential": 16, "by DFT, until clearly higher": 3}, "in_PBE0-D3(BJ)": {"bonds_to_the_centre": [{"ligand": "Cl", "count": 3, "distances_Å": {"Sn–Cl": 2.331}, "bond_order": 0.89, "relaxed_force_constant_N_per_m": 207, "ligand's_intrinsic_charge_e": -0.33}], "angles_degrees": {"Cl–Sn–Cl": [108]}, "centre's_charge_e": {"intrinsic": 1.0, "Bader": 1.58}, "centre's_intrinsic_spin_population": 0.59, "dipole_moment_D": 1.97, "highest_filled_level_eV": -7.72, "orbital_gap_eV": 2.65, "zero_point_energy_kJ_per_mol": 8.3, "entropy_at_298_K_J_per_mol_K": 348, "strongest_harmonic_infrared_bands_[cm⁻¹,km/mol]": [[118, 6], [345, 10], [366, 146]], "atoms_Å": "Sn 0.000 0.000 0.000; Cl -1.473 1.237 1.317; Cl 0.089 1.012 -2.099; Cl 2.119 0.175 0.958"}}, {"species": "vinyl", "name": "vinyl radical", "formula": "C2H3", "smiles": "[CH]=C", "spin": "doublet", "⟨S²⟩_in_ωB97M-V": 0.762}], "run_times": ["search over shapes, conformers and spins, with the learned potential OrbMol-v2, 3 runs (4 to 9 atoms): 14 to 45 s each on 4 vCPUs (AMD EPYC).", "PBE0-D3(BJ) relaxations and vibrations, in the DFT code, 3 runs (4 to 9 atoms): 19 to 334 s each on 4 vCPUs (AMD EPYC).", "single points in four functionals, with PBE0's charges and bond orders, in the DFT code, 3 runs (4 to 9 atoms): 16 to 127 s each on 4 vCPUs (AMD EPYC).", "PBE0 single points without and with spin–orbit coupling, in the DFT code, 3 runs (4 to 9 atoms): 5 to 43 s each on 4 vCPUs (AMD EPYC).", "CCSD(T) in a triple-zeta basis, and MP2 in a quadruple-zeta one, in the DFT code (9 atoms): 62 s on 16 vCPUs (AMD EPYC).", "CCSD(T) in a triple-zeta basis, and MP2 in a quadruple-zeta one, in the DFT code (4 atoms): 57 s on 8 vCPUs (AMD EPYC).", "CCSD(T) in a triple-zeta basis, and MP2 in a quadruple-zeta one, in the DFT code (5 atoms): 8 s on 4 vCPUs (AMD EPYC).", "PBE0-D3(BJ) single points of the two unrelaxed fragments, in the DFT code (4 atoms): 5 s on 4 vCPUs (AMD EPYC)."]}